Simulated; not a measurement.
{"material": "amorphous SiO₂/largely crystalline HfO₂ with an oxide layer of 50% Pm and 50% Sm, at 10.9×10¹⁴ cations/cm²", "family": "thinner and thicker dipole layers between amorphous silica and largely crystalline hafnia", "design": {"dopant": "Pm", "codopant": "Sm", "share": 50, "cations": 12}, "added_cations_1e14_per_cm2": {"Pm": 5.44, "Sm": 5.44}, "method": "Learned potentials made this structure. NEP89 quenched the two films, and PET-MAD relaxed them, and then, with every mass set to 25 u, melted the middle of the stack at 5000 K, held it at 3200 K for 4.5 ps, cooled it to 1400 K in 9 ps and then to 100 K, and relaxed it. r²SCAN in our DFT code at 500 eV (PAW, Γ point, dipole correction) then relaxed it for up to 12 steps, towards 0.12 eV/Å. Atoms tagged 0 stayed where the potentials put them, and those tagged 2 moved as one body. The undoped stacks' and crystalline oxides' values were calculated beforehand in our DFT code, with the same PAW files. A threshold shift is the vacuum step of a blank, which is the same stack with a layer of HfO₂, less this stack's. The learned potential is poor for open 4f shells, so it melted La in place of Pm, and only the DFT relaxation tells the two apart. There Pm is trivalent, with its 4f electrons held in the core, so their levels are left out of the gap. The learned potential is poor for open 4f shells, so it melted Y in place of Sm, and only the DFT relaxation tells the two apart. There Sm is trivalent, with its 4f electrons held in the core, so their levels are left out of the gap. The blank's layer has as many cations as this one. What HSE06 adds to the blank is taken from a blank with eight. No cell was tested for whether bonds still join the silica to the hafnia.", "check_against_measurements": "At this dose the method failed its check. With La, Al and Y, mean shifts from the blank were 0.37 V off, where predicting no shift gives 0.29, though the three came out in the measured order. From the stack with no layer, which wasn't the check's zero, they were 0.20 V off. The measured values were interpolated or scaled from other doses, and the other elements and quantities are unchecked at this one. No measured shift was compared for Pm. No measured shift was compared for Sm.", "limits": "There is no silicon channel, gate metal or fixed charge, and the layer was put at the interface by hand. The potentials have no explicit long-range electrostatics. PET-MAD's energies favour large dipoles more than r²SCAN's do, so it probably exaggerates differences between layers. The slab's free faces can set its gap. The melt's height is fixed by an assumed volume for each oxide, which the added thickness mostly repeats.", "note": "This is one small glass. Its step scatters from glass to glass by 0.6 to 1.2 V, depending on the layer, so only the mean of many is a prediction. A state's shares are as our DFT code divides it among the atoms, and another division would give other shares.", "caution": "Some of these results are doubtful; see the notes after them.", "zero_of_the_shifts": "The blank only adds HfO₂ to HfO₂, which should shift nothing, yet its vacuum step lies 0.41 ± 0.05 V from that of the stack with no layer, for an unknown cause. So the zero of these shifts is unsure by about that much, and those from the blank were mostly more negative than the measured ones.", "threshold_shift_of_all_cells_V": {"mean": -0.766, "standard_error": 0.071, "cells": 128, "mean_from_the_stack_with_no_layer": -0.356}, "r2SCAN": {"vacuum_step_hafnia_less_silica_eV": -2.041, "slab_gap_eV": 3.975, "highest_filled_state_shares": {"Si": 0.03, "O": 0.95, "Hf": 0.0, "Pm": 0.0, "Sm": 0.02}, "lowest_empty_state_shares": {"Si": 0.0, "O": 0.39, "Hf": 0.61, "Pm": 0.0, "Sm": 0.0}, "threshold_shift_V": 0.318, "largest_force_left_eV_per_angstrom": 0.119, "dopants": {"Pm": {"effective_coordination_number": 5.08, "oxygen_bond_angstrom": 2.352, "share_of_its_oxygens_on_Si": 0.4, "share_of_its_oxygens_on_Hf": 0.48}, "Sm": {"effective_coordination_number": 5.89, "oxygen_bond_angstrom": 2.352, "share_of_its_oxygens_on_Si": 0.39, "share_of_its_oxygens_on_Hf": 0.55}}, "Si_O_Si_bridges": 41, "oxygens_on_one_Si": 14, "O_O_bonds": 0}, "structure_from_the_learned_potentials": {"cell_angstrom": [10.5, 10.5, 31.0], "elements": "Si Si O O Si O O Si O Si Si Si O O O O Si Si O O O O Si O O O O O Si O Si O O O O O Si O Si O Si O O O O O O O O O Si O Si Si Si Si O Si O O O O O Si Si O O O O O O Si O O O O O O Hf O O O O O Hf O O Hf O Hf O O Hf O O O Hf Hf O Hf Hf O O Hf O O O O Hf Hf O Hf Hf Hf O O O O Hf O O O O O O O Hf O Hf Hf O O Hf O O O O Hf Hf Hf O Hf O O O Pm O O Pm Sm O O Sm Pm O Sm Pm O O O Sm O O O Pm O O Sm Sm O O O Pm O", "tags": "100111101110010111010010101001011010100111000111111010001110000100111010112212212112222221111121121222211212222121211112221111112122212121211122111111111111111111111111111111", "positions_angstrom": [[8.282, 1.501, 15.121], [10.06, 7.42, 6.402], [2.42, 7.739, 7.54], [3.474, 7.996, 9.861], [0.632, 9.305, 17.448], [0.852, 3.414, 9.638], [6.726, 10.01, 12.872], [6.4, 3.985, 6.948], [5.477, 10.01, 10.59], [1.492, 3.683, 13.063], [8.042, 0.404, 12.412], [7.18, 6.887, 6.095], [9.618, 8.591, 7.453], [4.404, 2.671, 11.744], [2.889, 2.609, 8.464], [0.644, 9.784, 10.152], [10.33, 3.961, 10.713], [7.612, 4.402, 9.775], [6.654, 5.325, 6.005], [10.439, 5.575, 10.704], [2.307, 5.9, 5.744], [6.117, 7.909, 5.365], [4.956, 4.142, 11.33], [0.992, 3.598, 6.938], [4.03, 4.612, 10.064], [8.722, 7.001, 5.536], [9.467, 10.075, 12.299], [6.251, 1.048, 8.512], [8.091, 9.01, 7.818], [4.899, 5.365, 12.384], [3.432, 8.661, 8.39], [2.454, 1.047, 10.656], [9.631, 8.766, 17.511], [0.709, 1.144, 8.385], [8.87, 3.494, 10.226], [4.889, 4.062, 7.517], [9.151, 6.441, 11.246], [2.571, 5.163, 8.218], [4.986, 8.916, 5.99], [9.417, 7.964, 10.817], [1.687, 0.263, 9.414], [1.012, 0.228, 18.16], [0.806, 8.001, 5.497], [0.138, 6.085, 7.162], [6.625, 2.439, 6.367], [8.298, 1.633, 13.47], [7.607, 0.982, 10.945], [6.861, 1.063, 18.118], [1.096, 3.856, 14.63], [7.889, 5.908, 10.339], [5.246, 9.693, 12.19], [2.778, 10.134, 8.383], [10.434, 9.063, 11.407], [1.266, 2.675, 8.273], [3.678, 4.028, 8.584], [6.469, 0.862, 6.887], [4.74, 8.216, 12.625], [3.298, 1.514, 11.967], [6.373, 3.825, 10.625], [7.447, 4.266, 8.147], [7.717, 10.283, 6.831], [4.834, 8.659, 7.596], [3.55, 8.438, 5.303], [6.743, 0.178, 9.816], [1.484, 5.181, 6.993], [7.299, 7.582, 7.581], [0.09, 3.397, 12.224], [7.754, 9.522, 9.298], [7.464, 7.25, 18.06], [5.354, 0.035, 5.962], [4.062, 0.252, 12.652], [2.321, 7.546, 5.925], [2.555, 0.766, 21.971], [7.858, 2.584, 20.025], [3.681, 4.298, 25.646], [6.126, 7.792, 25.694], [7.805, 0.837, 21.966], [6.446, 6.04, 23.882], [7.563, 0.792, 24.161], [0.743, 4.852, 18.327], [3.725, 6.037, 23.685], [2.824, 6.897, 14.61], [8.543, 4.902, 16.98], [8.98, 9.54, 23.685], [7.563, 4.291, 24.168], [8.934, 7.792, 25.642], [3.68, 0.793, 25.637], [2.314, 7.789, 24.163], [6.121, 0.788, 25.686], [1.334, 4.152, 20.099], [2.531, 2.479, 20.001], [2.718, 3.043, 16.853], [9.094, 9.704, 21.579], [5.317, 5.925, 19.925], [8.927, 0.794, 25.638], [2.754, 9.568, 19.958], [1.555, 7.806, 20.219], [10.228, 6.04, 25.27], [10.384, 4.295, 21.543], [2.314, 4.291, 24.168], [4.979, 9.538, 25.265], [6.445, 2.542, 23.879], [1.2, 9.541, 23.883], [6.455, 4.238, 20.284], [2.566, 5.988, 20.036], [6.125, 4.287, 25.697], [4.689, 5.105, 16.271], [8.973, 2.545, 23.685], [4.976, 6.039, 25.273], [2.311, 0.792, 24.166], [3.724, 2.548, 23.687], [9.109, 5.892, 21.598], [7.566, 7.79, 24.167], [3.91, 2.5, 21.537], [1.195, 6.04, 23.876], [10.346, 0.889, 21.79], [7.962, 5.694, 20.024], [8.149, 7.794, 21.952], [9.22, 2.562, 21.524], [8.932, 4.298, 25.643], [3.727, 9.538, 23.681], [1.194, 2.541, 23.876], [5.114, 0.737, 21.692], [5.049, 7.797, 21.715], [2.574, 4.247, 21.964], [10.378, 6.732, 20.279], [1.244, 0.762, 20.266], [0.244, 9.356, 20.5], [10.226, 9.539, 25.272], [3.98, 5.969, 21.53], [0.876, 7.788, 25.693], [0.87, 0.792, 25.695], [4.976, 2.54, 25.272], [5.082, 4.222, 21.808], [0.874, 4.288, 25.693], [0.002, 2.432, 19.793], [3.683, 7.791, 25.636], [4.034, 9.543, 21.54], [10.225, 2.541, 25.27], [6.503, 5.808, 16.975], [3.859, 0.543, 16.597], [6.543, 0.801, 20.146], [6.45, 9.539, 23.874], [8.973, 6.042, 23.685], [1.091, 8.336, 12.308], [2.243, 5.211, 16.388], [8.158, 10.434, 15.405], [1.52, 8.031, 18.102], [4.974, 2.551, 17.183], [8.417, 2.85, 17.794], [5.388, 7.833, 16.474], [7.173, 2.508, 15.783], [9.69, 6.475, 17.977], [7.362, 9.416, 17.172], [5.36, 9.576, 19.612], [0.945, 7.839, 14.449], [9.065, 4.826, 14.65], [9.071, 6.247, 12.842], [7.925, 9.689, 19.96], [2.212, 4.918, 12.392], [6.672, 7.697, 20.173], [1.226, 9.48, 15.926], [7.819, 4.229, 22.057], [2.497, 7.805, 22.01], [1.623, 1.52, 15.788], [7.026, 5.971, 15.073], [0.067, 6.383, 15.786], [3.115, 6.797, 11.562], [5.037, 6.693, 14.374], [9.64, 2.095, 15.884], [2.268, 2.176, 13.089], [5.229, 2.496, 19.885], [3.812, 9.167, 17.631], [6.5, 4.091, 18.191]]}, "structure_after_r2SCAN": {"cell_angstrom": [10.5, 10.5, 31.0], "elements": "Si Si O O Si O O Si O Si Si Si O O O O Si Si O O O O Si O O O O O Si O Si O O O O O Si O Si O Si O O O O O O O O O Si O Si Si Si Si O Si O O O O O Si Si O O O O O O Si O O O O O O Hf O O O O O Hf O O Hf O Hf O O Hf O O O Hf Hf O Hf Hf O O Hf O O O O Hf Hf O Hf Hf Hf O O O O Hf O O O O O O O Hf O Hf Hf O O Hf O O O O Hf Hf Hf O Hf O O O Pm O O Pm Sm O O Sm Pm O Sm Pm O O O Sm O O O Pm O O Sm Sm O O O Pm O", "tags": "100111101110010111010010101001011010100111000111111010001110000100111010112212212112222221111121121222211212222121211112221111112122212121211122111111111111111111111111111111", "positions_angstrom": [[8.265, 1.112, 14.927], [10.06, 7.42, 6.402], [2.42, 7.739, 7.54], [3.469, 7.982, 9.832], [0.481, 8.963, 17.102], [0.868, 3.373, 9.656], [6.71, 9.798, 12.695], [6.4, 3.985, 6.948], [5.395, 9.977, 10.478], [1.398, 3.397, 13.014], [8.024, 0.208, 12.272], [7.18, 6.887, 6.095], [9.618, 8.591, 7.453], [4.311, 2.522, 11.699], [2.889, 2.609, 8.464], [0.558, 9.679, 9.974], [10.276, 3.832, 10.697], [7.562, 4.274, 9.786], [6.654, 5.325, 6.005], [10.393, 5.443, 10.722], [2.307, 5.9, 5.744], [6.117, 7.909, 5.365], [4.912, 3.979, 11.314], [0.992, 3.598, 6.938], [4.011, 4.567, 10.071], [8.722, 7.001, 5.536], [9.446, 9.884, 12.149], [6.251, 1.048, 8.512], [8.091, 9.01, 7.818], [4.879, 5.17, 12.374], [3.432, 8.661, 8.39], [2.362, 0.923, 10.658], [9.496, 8.378, 17.144], [0.709, 1.144, 8.385], [8.841, 3.362, 10.155], [4.889, 4.062, 7.517], [9.131, 6.338, 11.252], [2.571, 5.163, 8.218], [4.986, 8.916, 5.99], [9.339, 7.81, 10.646], [1.636, 0.202, 9.37], [0.788, -0.138, 17.883], [0.806, 8.001, 5.497], [0.138, 6.085, 7.162], [6.625, 2.439, 6.367], [8.286, 1.426, 13.322], [7.574, 0.923, 10.886], [6.63, 0.514, 17.804], [0.954, 3.56, 14.562], [7.817, 5.726, 10.49], [5.203, 9.548, 12.052], [2.778, 10.134, 8.383], [10.387, 8.903, 11.203], [1.266, 2.675, 8.273], [3.678, 4.028, 8.584], [6.469, 0.862, 6.887], [4.682, 8.074, 12.425], [3.249, 1.336, 11.944], [6.308, 3.633, 10.564], [7.447, 4.266, 8.147], [7.717, 10.283, 6.831], [4.834, 8.659, 7.596], [3.55, 8.438, 5.303], [6.698, 0.136, 9.775], [1.484, 5.181, 6.993], [7.299, 7.582, 7.581], [-0.042, 3.205, 12.2], [7.726, 9.482, 9.294], [7.226, 6.821, 17.627], [5.354, 0.035, 5.962], [4.056, 0.102, 12.613], [2.321, 7.546, 5.925], [2.386, 0.261, 21.629], [7.638, 2.04, 19.755], [3.521, 3.783, 25.281], [5.966, 7.278, 25.329], [7.633, 0.303, 21.639], [6.286, 5.526, 23.517], [7.403, 0.278, 23.797], [0.641, 4.347, 17.968], [3.565, 5.522, 23.321], [2.627, 6.653, 14.41], [8.461, 4.41, 16.669], [8.82, 9.025, 23.32], [7.403, 3.777, 23.803], [8.774, 7.278, 25.278], [3.52, 0.278, 25.272], [2.154, 7.275, 23.799], [5.961, 0.273, 25.322], [1.165, 3.683, 19.756], [2.32, 1.986, 19.664], [2.862, 2.828, 16.462], [8.928, 9.198, 21.214], [5.152, 5.375, 19.599], [8.767, 0.28, 25.273], [2.572, 9.12, 19.605], [1.433, 7.339, 19.839], [10.068, 5.525, 24.906], [10.212, 3.785, 21.214], [2.154, 3.777, 23.803], [4.819, 9.023, 24.9], [6.285, 2.028, 23.515], [1.04, 9.026, 23.519], [6.278, 3.709, 19.952], [2.425, 5.512, 19.662], [5.965, 3.773, 25.332], [4.528, 5.261, 16.213], [8.813, 2.031, 23.321], [4.816, 5.524, 24.908], [2.151, 0.278, 23.801], [3.564, 2.034, 23.322], [8.949, 5.384, 21.227], [7.406, 7.275, 23.802], [3.728, 1.995, 21.171], [1.035, 5.525, 23.512], [10.167, 0.391, 21.429], [7.852, 5.151, 19.605], [8.004, 7.284, 21.586], [9.045, 2.06, 21.192], [8.772, 3.783, 25.278], [3.567, 9.023, 23.316], [1.034, 2.026, 23.511], [4.94, 0.251, 21.367], [4.845, 7.289, 21.376], [2.402, 3.76, 21.602], [10.289, 6.211, 19.994], [1.066, 0.275, 19.929], [0.079, 8.836, 20.161], [10.066, 9.025, 24.908], [3.809, 5.457, 21.171], [0.716, 7.273, 25.328], [0.71, 0.278, 25.33], [4.816, 2.026, 24.908], [4.908, 3.692, 21.475], [0.714, 3.774, 25.329], [-0.222, 1.974, 19.438], [3.523, 7.276, 25.271], [3.856, 9.055, 21.182], [10.065, 2.026, 24.906], [6.467, 5.227, 16.705], [3.547, 0.249, 16.43], [6.352, 0.288, 19.814], [6.29, 9.024, 23.509], [8.813, 5.528, 23.32], [1.058, 8.13, 12.03], [2.164, 4.918, 16.115], [8.198, 10.03, 15.112], [1.393, 7.661, 17.716], [4.939, 1.986, 16.882], [8.458, 2.382, 17.588], [5.312, 8.167, 16.0], [7.086, 2.016, 15.61], [9.567, 6.073, 17.678], [7.255, 9.045, 16.819], [5.132, 9.097, 19.3], [0.63, 7.548, 14.169], [9.034, 4.515, 14.431], [9.207, 6.262, 12.871], [7.777, 9.229, 19.583], [2.17, 4.572, 12.321], [6.482, 7.219, 19.787], [1.086, 9.261, 15.62], [7.64, 3.746, 21.698], [2.318, 7.318, 21.646], [1.572, 1.264, 15.634], [6.943, 5.515, 14.817], [-0.075, 5.938, 15.546], [3.011, 6.612, 11.444], [4.953, 6.628, 14.261], [9.628, 1.691, 15.675], [2.18, 1.896, 13.093], [5.026, 1.991, 19.514], [3.63, 8.823, 17.289], [6.371, 3.54, 17.874]]}, "notes_on_the_results": {"known_limit": "Where our DFT code holds a lanthanide's 4f shell in the core, it uses pslibrary's PAW files with an added f projector. That projector was set by agreement with VASP, so a repeat in VASP isn't wholly independent. "}, "run_times": ["melt and quench of 2 cells with the learned potential PET-MAD, 64 runs (174 atoms): 3,325 to 5,804 s each on 4 vCPUs (AMD EPYC, Intel Xeon).", "r²SCAN relaxation in our DFT code, 128 runs (174 atoms): 193 to 1,130 s each on 16 vCPUs (AMD EPYC, Intel Xeon).", "HSE06 single point in our DFT code, 4 runs (174 atoms): 570 to 1,102 s each on 16 vCPUs (AMD EPYC, Intel Xeon)."]}